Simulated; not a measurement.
{"title": "SOCl₂ breaking its S–Cl bond, on bare GaN(10-10)", "sort": "an etchant's dissociation", "process": "chemical etching, by neutral molecules or atoms in a vacuum, with no ions, light or solvent", "equation": "the surface + SOCl₂(g) → Cl (on 1 Ga) + SOCl (on 1 Ga and 1 N)", "notation": "A star marks an atom that is bound to the rest of the solid, a dot a dangling bond, and (g) one molecule or atom in the gas.", "surface": "bare GaN(10-10).", "molecules": ["SOCl₂, thionyl chloride"], "series": [{"series": "A molecule breaks one of its bonds on a bare surface (the surface: bare GaN(10-10))", "what_changes": "the etchant", "here": "SOCl₂"}, {"series": "A molecule breaks one of its bonds on a bare surface (the etchant: SOCl₂)", "what_changes": "the surface and its site", "here": "bare GaN(10-10)"}], "method": {"slab": "The slab was cut from the bulk crystal, with 4 bilayers and a bare, relaxed back. The lowest 2 are held. For this record DFT relaxed all but the 48 held atoms of the slab's 96 (Ga₄₈N₄₈), in a periodic cell of 10.85 by 10.35 Å at 118° (0.99 nm²) that is 27.5 Å high. The cell's sides and the held atoms' places were set beforehand, with our DFT code, another plane-wave PAW code.", "dft": "Plane-wave PAW DFT in VASP 6.6.1, with a cutoff of 500 eV, the Γ point alone, Gaussian smearing of 0.01 eV and a dipole correction. Each gas is one molecule in a box, at the same cutoff. The PAW datasets are VASP's Cl_h, Ga_d, N_GW_new, O_GW_new and S_h, whose projectors are applied in real space on slabs. Structures were converged on r²SCAN+rVV10's own forces, to 0.03 eV/Å unless a doubt says otherwise, by our optimiser, in which a learned potential only chooses the next point. Each energy is then a single point from a fresh start, with its total moment held at a whole number. Where a closed shell on a slab had orbitals that polarise easily, or a narrow gap, a start with opposed moments was tried too, and a triplet if that won, if the gap was narrow or, in r²SCAN+rVV10, if one atom had filled and empty levels close together. A molecule with a small gap was tried at other total moments. Other methods began from r²SCAN+rVV10's moments, and on a slab kept an open shell's total. The lowest state is given, and that search can miss a lower one. The values in HSE06-D3(BJ), rev-vdW-DF2 and RPBE are such single points on r²SCAN+rVV10's structures, and not those methods' own minima or saddles. RPBE has no dispersion term, so can put a state that dispersion binds, as it does a large adsorbed molecule, far too high. Short launches in RPBE start each run, seed its spins, and print the charges of r²SCAN+rVV10's orbitals, which they then hold still. Their energies and forces, of which VASP can warn, aren't used. HSE06's exact exchange is on VASP's coarser grid (PRECFOCK = Fast), which by an estimate puts about 1% of such cases off by 0.02 to 0.05 eV, or over 10% of a small value.", "search": "Paths were searched with the potential PET-MAD (PET-MAD-S 1.6, learned from r²SCAN without spin), with D3(BJ) added. From 3 choices of reacting atoms it relaxed 112 poses with the bonds half made, tried to climb from 19 of them to saddles, and drove the bonds from 10 other starts, and found 10 paths, repeats included. One of the lowest paths was then tried in DFT. A lower path, or another reaction altogether, may exist. Any barrier between the gas and the path's start wasn't searched for in DFT. Beside those counts, a second search from 40 new starts, with another learned potential, offered DFT no further path. The lowest product was sought from poses of the whole gas, and then by 208 relaxations in another learned potential, with the fragments set down at random sites or as in like cases' products. DFT relaxed 3 of the forms that those searches gave. The times that are listed leave out those searches' runs on the potentials.", "zero_point_terms": "They are harmonic, from the vibrations of 10 atoms at and around the reacting bonds, with all the others held. DFT's are from central differences of 0.03 Å, which soften the turning of an X–H, so that a free H₂'s or HF's reads up to about 200i cm⁻¹. "}, "known_errors": ["This sort of step hasn't been checked against measurements. Where 17 saddles from the same search were set against experiments, mostly for small molecules on silicon and metals, r²SCAN+rVV10's energy from the gas was off by 0.38 eV on average (70% of their mean size), and too low in 16. These checks, and any counts of repeated searches, are from calculations in our DFT code, another code. The quickest 26 of 28 steps that were searched afresh in both codes had the same sort of outcome, though in one a search found only a part of the path. Their r²SCAN+rVV10 barriers and other energies differed by a mean 0.018 eV (under 2%), and by at most 0.05 eV but for two reaction energies (0.13 and 0.28 eV), whose searches probably found different products. The other 2 weren't compared.", "In a random 44 steps with a whole barrier, a harder search from another seed moved that by a mean 0.04 eV (3%), and lowered no highest saddle by over 0.05 eV, but in two it found only a barrier 0.3 or 0.5 eV (5 or 48%) higher. Of eight with a partial or stray path, it lowered one by 1.05 eV (75% of those barriers' mean). Of 11 with no barrier, it gave a saddle in one. ", "Energies are electronic ones, extrapolated to no smearing, with no zero-point, thermal or entropy terms and no spin–orbit coupling. They hold for this slab and coverage, and the slab's size wasn't varied for this case."], "reacting_bonds": {"mechanism_searched": "One S–Cl bond parts. The halves were drawn towards open atoms of the surface, but are free to end anywhere, or to part further.", "site_and_mechanism": "with Cl drawn to Ga and S to N", "bonds_to_break": ["Cl99–S97"], "pairs_that_the_search_drew_together": ["Ga85–Cl99", "N91–S97"]}, "outcome": "No barrier was found along this path. DFT followed it downhill to the reacted state. It starts 0.36 eV below the reactants apart, with the gas's nearest atom 3.5 Å from one of the surface's. The gas can also stay whole, as the adsorbed complex, and the barrier from that is unknown. Off the path, one of the potential's adsorbed complexes fell in DFT to 2 Cl (each on 1 Ga) + SO (on 1 Ga and 1 N), for a lower reaction energy, of -4.51 eV in r²SCAN+rVV10, which includes any change in the surface's own bonds.", "values": [{"quantity": "barrier from the path's start to its end", "definition": "No saddle was found, in r²SCAN+rVV10. The other methods didn't test that.", "eV": {"r²SCAN+rVV10": 0.0}}, {"quantity": "adsorption energy", "definition": "The energy of the adsorbed complex less that of the reactants apart. It's negative where the gas binds, before it reacts. Only places near the reacting sites were searched.", "eV": {"r²SCAN+rVV10": -0.78, "HSE06-D3(BJ)": -0.71, "rev-vdW-DF2": -0.7, "RPBE": 0.08}, "agreement": "The slab's 3 methods with dispersion agree on the sign, and span 0.08 eV, or 10% of r²SCAN+rVV10's value. RPBE, without dispersion, has the opposite sign to r²SCAN+rVV10.", "zero_point_term_to_add_eV": {"r²SCAN+rVV10": 0.02}}, {"quantity": "reaction energy", "definition": "The energy of the path's end less that of the reactants apart. It's negative where the step releases energy. The product is the minimum in which this path ends, and may not be the lowest.", "eV": {"r²SCAN+rVV10": -3.89, "HSE06-D3(BJ)": -4.09, "rev-vdW-DF2": -3.42, "RPBE": -2.3}, "agreement": "The slab's 3 methods with dispersion agree on the sign, and span 0.67 eV, or 17% of r²SCAN+rVV10's value. RPBE, without dispersion, has the same sign as r²SCAN+rVV10.", "zero_point_term_to_add_eV": {"r²SCAN+rVV10": 0.04}}], "notes": ["A separate search over sites and conformers found no product of this equation alone that lies more than 0.05 eV below this path's."], "states": {"about": "All of these are r²SCAN+rVV10's, unless a key names another method. An atom's number is its place in the cell, and a bonded neighbour is any atom within about 1.3 times the sum of the covalent radii, which at a saddle can be a mere contact. Energies count from the surface before the step, with any arriving gas far away. A slab's gap and edges are those of the whole thin slab at its k-points, surface states and underside included, so they aren't the material's own. Where a molecule has no bound empty level, its LUMO is a state of its box. The dipole is the whole cell's, and is positive where its positive end is on top. Bader's charges are from VASP's smooth valence density, in basins that critic2 found, and in tests lay up to 0.23 e from those of our DFT code (about 6% of Si's, and 10% of H's). ", "in_order": [{"state": "the surface before the step", "is": "a minimum", "bonded_neighbours_Å": {"Ga85": "N91 1.81, N79 1.90, N81 1.90", "N91": "Ga85 1.81, Ga76 1.89, Ga74 1.89"}, "bader_charges_e": {"Ga85": 1.5, "N91": -1.53}, "gap_eV": {"r²SCAN+rVV10": 1.91, "HSE06-D3(BJ)": 2.82}, "band_edges_from_the_vacuum_eV": {"r²SCAN+rVV10": {"highest_filled": -5.87, "lowest_empty": -3.95}, "HSE06-D3(BJ)": {"highest_filled": -6.3, "lowest_empty": -3.49}}, "dipole_e_Å": -0.01}, {"state": "the arriving gas", "is": "a molecule of SOCl₂", "lengths_Å": {"Cl99–S97": 2.09}, "bonded_neighbours_Å": {"S97": "O98 1.43, Cl100 2.09, Cl99 2.09", "Cl99": "S97 2.09"}, "bader_charges_e": {"S97": 1.7, "Cl99": -0.27}, "homo_lumo_gap_eV": {"r²SCAN+rVV10": 4.42, "HSE06-D3(BJ)": 5.37}}, {"state": "the adsorbed complex", "is": "a minimum off the path, the lowest that was found with the gas whole, which may lie at another site", "energy_eV": -0.78, "lengths_Å": {"Cl99–S97": 2.28, "Cl99–Ga85": 2.52, "Cl99–N92": 2.86}, "bonded_neighbours_Å": {"Ga85": "N91 1.83, N81 1.92, N79 1.92, Cl99 2.52", "N92": "Ga86 1.83, Ga73 1.90, Ga75 1.90", "S97": "O98 1.44, Cl100 2.06, Cl99 2.28", "Cl99": "S97 2.28, Ga85 2.52"}, "bader_charges_e": {"Ga85": 1.56, "N92": -1.48, "S97": 1.61, "Cl99": -0.33, "sum over the atoms from the gas": -0.09}, "gap_eV": {"r²SCAN+rVV10": 1.32, "HSE06-D3(BJ)": 2.01}, "dipole_e_Å": 0.34}, {"state": "the path's start", "is": "no minimum, but the point from which DFT's free relaxation began, as the potential's search placed it", "energy_eV": -0.36, "lengths_Å": {"Cl99–S97": 2.11, "Ga85–Cl99": 3.81, "N91–S97": 3.48}}, {"state": "the path's end", "is": "a minimum", "energy_eV": -3.89, "lengths_Å": {"Cl99–S97": 3.24, "Ga85–Cl99": 2.16, "N91–S97": 1.65}, "bonded_neighbours_Å": {"Ga85": "N81 1.92, N79 1.92, N91 2.06, Cl99 2.16", "N91": "S97 1.65, Ga74 2.03, Ga85 2.06, Ga76 2.08", "S97": "O98 1.51, N91 1.65, Cl100 2.10", "Cl99": "Ga85 2.16"}, "bader_charges_e": {"Ga85": 1.63, "N91": -1.5, "S97": 1.81, "Cl99": -0.6, "sum over the atoms from the gas": -0.33}, "gap_eV": {"r²SCAN+rVV10": 1.77, "HSE06-D3(BJ)": 2.67}, "dipole_e_Å": -0.29, "other_bonds_since_the_reactants": "Ga86–O98 formed"}]}, "structures": {"about": "Positions in Å of the reacting groups and the atoms that hold them, with the vacuum along +z. The minima and saddles are r²SCAN+rVV10's. The slab is periodic in its plane, so two bonded atoms may be printed a cell apart.", "the path's start": "Ga74 -4.93 9.09 14.35; Ga76 -2.15 10.61 14.35; N79 -3.39 6.26 14.26; N81 -0.61 7.77 14.26; Ga85 -2.39 7.74 14.92; Ga86 -4.86 12.28 14.89; N91 -3.25 9.32 15.18; S97 -3.48 10.01 18.58; O98 -4.89 9.91 18.83; Cl99 -2.68 8.06 18.70; Cl100 -2.61 10.78 20.33", "the path's end": "Ga74 -5.02 9.07 14.27; Ga76 -2.07 10.67 14.22; N79 -3.36 6.28 14.28; N81 -0.63 7.77 14.24; Ga85 -2.26 7.53 15.24; Ga86 -4.80 12.20 15.06; N91 -3.27 9.33 15.27; S97 -3.35 9.98 16.78; O98 -4.01 11.33 16.67; Cl99 -1.81 7.18 17.32; Cl100 -4.83 8.89 17.79"}, "run_times": ["search for the step's paths with the learned potential PET-MAD and D3(BJ) (100 atoms): 1,429 s on 16 vCPUs (AMD EPYC).", "starts for a second search with the learned potential PET-MAD and D3(BJ) (100 atoms): 437 s on 8 vCPUs (AMD EPYC).", "searches for saddles and their ends with a learned potential, and not DFT (100 atoms): 27 s on one shared H100.", "r²SCAN+rVV10 relaxation in VASP, with the learned potential PET-MAD choosing the steps, 8 runs (96 to 100 atoms): 496 to 2,951 s each on 32 vCPUs (AMD EPYC, Intel Xeon).", "r²SCAN+rVV10 single point in VASP, after a rough start in RPBE, 9 runs (96 to 100 atoms): 292 to 6,890 s each on 32 vCPUs (AMD EPYC, Intel Xeon).", "r²SCAN+rVV10 relaxation of a molecule in VASP, with the learned potential PET-MAD choosing the steps (4 atoms): 264 s on 8 vCPUs (Intel Xeon).", "r²SCAN+rVV10 single point of a molecule in VASP, after a rough start in RPBE (4 atoms): 111 s on 8 vCPUs (AMD EPYC).", "r²SCAN+rVV10 search for saddles and their ends in VASP, with the learned potential PET-MAD choosing the steps (100 atoms): 3,109 s on 32 vCPUs (AMD EPYC).", "rev-vdW-DF2 single point of a molecule in VASP, after a rough start in RPBE (4 atoms): 52 s on 8 vCPUs (AMD EPYC).", "RPBE single point of a molecule in VASP, after a rough start in RPBE (4 atoms): 28 s on 8 vCPUs (AMD EPYC).", "HSE06-D3(BJ) single point of a molecule in VASP, after a rough start in RPBE (4 atoms): 40 s on 8 vCPUs (AMD EPYC).", "rev-vdW-DF2 single point in VASP, after a rough start in RPBE, 3 runs (96 to 100 atoms): 272 to 761 s each on 16 vCPUs (AMD EPYC).", "RPBE single point in VASP, after a rough start in RPBE, 3 runs (96 to 100 atoms): 255 to 399 s each on 16 vCPUs (AMD EPYC, Intel Xeon).", "HSE06-D3(BJ) single point in VASP, after a rough start in RPBE, 3 runs (96 to 100 atoms): 680 to 743 s each on 32 vCPUs (AMD EPYC, Intel Xeon).", "r²SCAN+rVV10 force constants by finite differences in VASP, 3 runs (96 to 100 atoms): 5,651 to 7,327 s each on 32 vCPUs (AMD EPYC).", "r²SCAN+rVV10 force constants by finite differences in VASP (4 atoms): 886 s on 8 vCPUs (AMD EPYC)."]}